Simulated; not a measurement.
{"formula": "Ag2HgGeSeS3", "space_group": "Cm", "property": "quasiparticle band gap", "method": {"name": "G₀W₀ from r²SCAN with the DFT code's correction for the incomplete basis, without phonons or spin–orbit coupling, but for the values that name the coupling", "program": "The DFT code, with the basis correction from", "known_error": "In our tests on 29 compounds of Ag, G₀W₀ from r²SCAN with the basis correction and the self-energy's diagonal alone missed 16 measured band gaps by 0.2 eV on average (by 7% in the median) and by 0.4 at worst, and was too wide in 4 and too narrow in 12. It lay from 0.27 eV below to 0.70 eV above the 13 measured optical gaps, which excitons can lower, and differed from them by 9% in the median. Spin–orbit coupling was included in those tests."}, "notes": ["For the gap with spin–orbit coupling, each band edge is moved as the coupling moves it in r²SCAN.", "Coordinates of k are in the reciprocal axes of the conventional cell."], "caution": "Some of these results are doubtful; see the notes after them.", "structure": {"cell": {"a": 8.126, "b": 7.978, "c": 7.123, "beta": 124.17}, "sites": [["Ag", "4b", 0, 0.2253, 0], ["Hg", "2a", 0.4688, 0, 0.4895], ["Ge", "2a", 0.9711, 0, 0.4808], ["Se", "2a", 0.3238, 0, 0.7404], ["S", "2a", 0.8569, 0, 0.7018], ["S", "4b", 0.369, 0.2762, 0.2513]], "relaxed_in": "r²SCAN", "starting_structure": "a calculated one from the Open Quantum Materials Database"}, "values": {"band_gap_eV": 1.13, "gap_type": "direct, or nearly so", "valence_top_at": "Γ", "conduction_bottom_at": "Γ", "least_direct_gap_eV": 1.13, "numerical_error_eV": 0.25, "quasiparticle_weight_at_valence_top": 0.73, "quasiparticle_weight_at_conduction_bottom": 0.77, "gap_between_the_same_states_in_r²SCAN_eV": 0.43, "gap_between_the_same_states_with_bare_exchange_eV": 6.3, "band_gap_with_spin_orbit_eV": 1.12, "least_direct_gap_with_spin_orbit_eV": 1.12}, "ground_state": {"method": "r²SCAN", "program": "dft", "energy_above_hull_meV_per_atom": 14, "band_gap_eV": 0.43, "band_gap_with_spin_orbit_eV": 0.42, "magnetic_order": "none"}, "notes_on_the_results": {"notes": ["Other k-points, in another valley or along a flat band, lie so near an edge in energy that whether the gap is direct is too close to tell. Taken at face value, the valence band is 0.04 eV lower at a point near k = (0.33, 0, −0.17) than at Γ.", "On 216 k-points, with the screening and the empty bands cut off at 100 eV, G₀W₀'s gap is an unconverged 0.88 eV between the final edge states. Extrapolating the mesh, from 72 and 216 points, changes that by +0.04 eV. The DFT code's own correction for the incomplete basis, taken from two further runs on 72 k-points, one without it and one with it and with the program's own choice of bands and screening cutoff, changes it by +0.20 eV. The numerical error is about ±0.25 eV, mostly from the basis. The basis's share of that error isn't measured for this crystal, but is taken as 40% of the correction, and at least 0.25 eV.", "The compact d levels of Ag converge very slowly with the basis in GW, so where they form a band edge, the gap rests on the DFT code's correction for that basis, and may be off by a few tenths of an eV.", "Spin–orbit coupling changes r²SCAN's gap by under 0.02 eV.", "With the coupling, r²SCAN's least direct gap is 0.42 eV. Its bands are taken not to be inverted, since the states on the gap's two sides don't exchange their weights on the elements.", "As is usual, this G₀W₀ takes only the self-energy's diagonal, and linearises the quasiparticle equation. The weights Z are from the runs without the basis correction.", "The DFT code gives the quasiparticle levels and their correction for the basis, and our own scripts extrapolate them in k-points and interpolate them onto a denser mesh of k-points."]}, "run_times": {"this_property": ["G₀W₀@r²SCAN quasiparticle energies with their ground state, 2 runs (8 atoms, 487 bands, 100 eV screening cutoff): 24 s (32 k-points) and 50 s (72 k-points) on 16 vCPUs (AMD EPYC).", "G₀W₀@r²SCAN quasiparticle energies with their ground state (8 atoms, 6×6×6 k-mesh, 487 bands, 100 eV screening cutoff): 6.0 min on 60 vCPUs (Intel Xeon).", "r²SCAN single point with band energies, 3 runs (8 atoms): from 18 s (75 k-points, bands at 8 k-points) to 36 s (128 k-points, bands at 30 k-points) on 4 vCPUs (AMD EPYC), summing to 85 s.", "G₀W₀@r²SCAN quasiparticle energies without the basis correction, with their ground state (8 atoms, 72 k-points, 487 bands, 100 eV screening cutoff): 2.0 min on 4 vCPUs (Intel Xeon).", "G₀W₀@r²SCAN quasiparticle energies with the basis correction, with their ground state (8 atoms, 72 k-points, 304 bands, 100 eV screening cutoff): 2.0 min on 4 vCPUs (Intel Xeon).", "r²SCAN+SOC single point with band energies, 2 runs (8 atoms, 75 k-points): 18 s (bands at 8 k-points) and 28 s (with a search for the band edges over many further k-points) on 16 vCPUs (AMD EPYC).", "Together these used 6.9 vCPU-hours."]}}